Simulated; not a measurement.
{"formula": "In3SbS6", "space_group": "P2_1/m", "property": "surface energy and band edges", "of": {"face": "(1 0 0)", "terminations": ["2 S, with In at 0.25 Å beneath it as cut", "In, with 2 S at 0.54 Å beneath it as cut"]}, "method": {"name": "r²SCAN+rVV10 on a slab, with HSE06 for the band edges that are marked so", "program": "dft", "known_error": "In our tests on ten faces, ionisation energies were on average 0.4 eV off in HSE06 and 0.8 in r²SCAN, and up to 1.1 and 1.7 too low (MgO), and seven faces' affinities 0.3 and 0.4 eV off on average, and up to 0.9 and 1.2; the surface energy is untested."}, "notes": ["The band edges are the crystal's own, and leave out the face's states in the gap, which either side may hold.", "The slab's two sides differ, so its energy and stress are their means, and any pair of numbers is in the order of the terminations.", "The slab is bare and stoichiometric. A learned potential (PET-OMat) chose its cut and starting positions, from which r²SCAN+rVV10 relaxed it, with its middle held. A reconstruction may have been missed.", "The values leave out spin–orbit coupling.", "The remaining notes are on the crystal's structure and ground state.", "The gap in r²SCAN+rVV10 is typically 20 to 30% too narrow, by our tests."], "caution": "Some of these results are doubtful; see the notes after them.", "structure": {"cell": {"a": 10.661, "b": 3.86, "c": 12.474, "beta": 116.49}, "sites": [["In", "2e", 0.0292, 0.25, 0.1329], ["In", "2e", 0.2212, 0.25, 0.7125], ["In", "2e", 0.6216, 0.25, 0.4696], ["Sb", "2e", 0.4109, 0.25, 0.0915], ["S", "2e", 0.0138, 0.25, 0.7531], ["S", "2e", 0.3505, 0.25, 0.3913], ["S", "2e", 0.475, 0.25, 0.7447], ["S", "2e", 0.6463, 0.25, 0.0896], ["S", "2e", 0.8345, 0.25, 0.4341], ["S", "2e", 0.8371, 0.25, 0.9185]], "relaxed_in": "r²SCAN+rVV10", "starting_structure": "a calculated one from the Alexandria database", "slab": {"atoms": 60, "thickness_A": 28.6, "surface_cell": {"a": 3.86, "b": 12.47, "gamma": 90.0}}}, "values": {"mean_surface_energy_J_per_m2": 0.39, "ionisation_energy_eV": [5.7, 7.02], "electron_affinity_eV": [3.85, 5.17], "ionisation_energy_hse06_eV": [5.92, 7.31], "electron_affinity_hse06_eV": [3.64, 5.02], "filled_surface_states_above_valence_top_eV": 0.31, "empty_surface_states_below_conduction_bottom_eV": 0.46, "mean_tensile_surface_stress_averaged_over_directions_N_per_m": 0.4, "outer_atoms_move_out_from_slab_middle_A": [{"S": {"least": -0.22, "greatest": 0.25}}, {"In": -1.11}]}, "ground_state": {"method": "r²SCAN+rVV10", "program": "dft", "energy_above_hull_meV_per_atom": 32, "magnetic_order": "none"}, "notes_on_the_results": {"notes": ["Relaxing forms new In–S bonds of 2.77 Å in place of severed ones.", "It moves In atoms by up to 1.3 Å, so the values are of a face that has rearranged, and may no longer end as it was cut.", "The cut breaks 8.3 In–S (2.50 to 2.95 Å) bonds per nm², besides 4.2 Sb–S (3.23 Å) contacts, for the two new faces together."]}, "run_times": {"this_property": ["The learned potential PET-OMat, first guess at the structure, which DFT may not use (20 atoms): 10 s on 4 vCPUs (Intel Xeon).", "The learned potential PET-OMat, screening and relaxations of candidate slabs, 3 runs (at most 128 atoms): from 45 s (1 face) to 11 min (12 faces) on 16 vCPUs (AMD EPYC), summing to 13 min.", "r²SCAN+rVV10 single point, 13 runs: from 10 s (40 atoms, 24 k-points) to 3.4 min (120 atoms, 21 k-points, cell with vacuum) on 16 vCPUs (AMD EPYC), summing to 12 min.", "r²SCAN+rVV10 single point, 6 runs: from 11 s (20 atoms, 36 k-points) to 49 s (40 atoms, 12 k-points, cell with vacuum) on 4 vCPUs, summing to 2.5 min.", "r²SCAN+rVV10 relaxation in a fixed cell, 8 runs (cell with vacuum): from 19 s (20 atoms, 10 k-points, 8 steps) to 1.7 min (120 atoms, 3 k-points, 7 steps) on 16 vCPUs, summing to 8.2 min.", "r²SCAN+rVV10 single point with band energies, 4 runs (cell with vacuum): from 34 s (40 atoms, 12 k-points, bands at 21 k-points) to 2.3 min (120 atoms, 6 k-points, bands at 11 k-points) on 16 vCPUs (AMD EPYC), summing to 5.2 min.", "r²SCAN+rVV10 single point with band energies (20 atoms, 18 k-points, bands at 1 k-point): 11 s on 4 vCPUs (AMD EPYC).", "HSE06 single point with band energies (20 atoms, 18 k-points, bands at 4 k-points): 22 s on 16 vCPUs (AMD EPYC).", "HSE06 single point (80 atoms, 2 k-points, cell with vacuum): 84 min on 32 vCPUs (AMD EPYC).", "HSE06 single point, 2 runs (cell with vacuum): 4.8 min (20 atoms, 8 k-points) and 7.0 min (40 atoms, 4 k-points) on 16 vCPUs (AMD EPYC).", "Together these used 59 vCPU-hours.", "These runs were for 5 cuts of its faces together."]}}